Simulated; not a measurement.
{"formula": "Zr2NiAl3", "space_group": "P6_3/mmc", "property": "relaxed structure and formation energy", "method": {"name": "r²SCAN", "program": "dft", "known_error": "On magnetic metals in our tests, it missed measured formation enthalpies by 0.08 eV per atom and volumes by 2% on average. Its competing phases and elements may have used any of our builds. Put on one zero, their energies agreed within 0.13 meV per atom in nine of ten, but about one magnetic run in fifty ended in another state."}, "notes": ["A learned potential took the relaxation's first steps, and DFT finished it. No distortion of lower symmetry was looked for, except any that an order of spins or orbitals brings, so the crystal may be unstable against one.", "The hull is built from a list of measured and predicted phases of these elements, in the same method. Most of those were relaxed by a learned potential and then loosely by DFT, which in a few left the potential's cell as it was.", "In our tests the cohesive energies of 22 transition metals missed by 0.4 eV per atom on average, and a compound carries its elements' errors in proportion.", "The states at the Fermi level are averaged over about 0.1 eV.", "The formation energy is relative to ω-Zr (lower in r²SCAN than its usual form), ferromagnetic fcc Ni and fcc Al.", "r²SCAN can give a metal moments that are too large, or that the real one lacks, and can choose the wrong order."], "caution": "Some of these results are doubtful; see the notes after them.", "values": {"formation_energy_eV_per_atom": -0.633, "energy_above_hull_meV_per_atom": 9, "cohesive_energy_eV_per_atom": 5.1, "band_gap_eV": 0.0, "states_at_fermi_level_per_eV_per_atom": 0.6, "unenhanced_sommerfeld_coefficient_mJ_per_K2_per_mol_of_atoms": 1.42, "density_g_per_cm3": 5.38, "volume_Å3_per_atom": 16.55, "magnetic_order": "ferromagnetic", "kind_of_order_is_decided_in_this_method": true, "net_moment_μB_per_formula_unit": 1.7, "dimensions_of_bonding": 3, "is_polar": false, "nearest_neighbours_Å": {"Ni–Al": 2.55, "Zr–Al": 3.01}, "neighbours": {"Zr": "9 Al (3 at 3.01 and 6 at 3.05 Å), 4 Zr (1 at 3.03 and 3 at 3.24 Å) and 3 Ni at 3.10 Å", "Ni": "6 Al at 2.55 Å and 6 Zr at 3.10 Å [icosahedron]", "Al": "2 Ni at 2.55 Å, 4 Al (2 at 2.64 and 2 at 2.65 Å) and 6 Zr (2 at 3.01 and 4 at 3.05 Å) [icosahedron]"}, "lowest_mixture_of_other_formulas": [{"formula": "ZrAl2", "space_group": "P6_3/mmc", "share_of_atoms": 0.5, "formation_energy_eV_per_atom": -0.607, "structure_is_from": "the Materials Project"}, {"formula": "ZrNiAl", "space_group": "P-62m", "share_of_atoms": 0.5, "formation_energy_eV_per_atom": -0.677, "structure_is_from": "the Materials Project"}], "energy_above_that_mixture_meV_per_atom": 9}, "structure": {"cell": {"a": 5.287, "c": 8.205}, "sites": [["Zr", "4f", "1/3", "2/3", 0.0656], ["Ni", "2a", 0, 0, 0], ["Al", "6h", 0.8339, 0.6678, 0.25]], "relaxed_in": "r²SCAN", "before_relaxation": {"source": "a calculated one from the Alexandria database", "space_group": "P6_3/mmc", "cell": {"a": 5.317, "c": 8.185}, "sites": [["Zr", "4f", "1/3", "2/3", 0.0672], ["Ni", "2a", 0, 0, 0], ["Al", "6h", 0.8332, 0.6664, 0.25]]}}, "notes_on_the_results": {"notes": ["Another structure of this formula, one from the Materials Project in space group R-3m, lies 1 meV per atom below the crystal, which counts as a tie, and has nearly the same volume."]}, "run_times": {"relaxation_and_ground_state": ["The learned potential PET-OMat, first guess at the structure, which DFT may not use (12 atoms): 8 s on 4 vCPUs (AMD EPYC).", "r²SCAN single point, 6 runs (12 atoms): from 8 s (320 k-points, light settings) to 27 s (320 k-points, spin-polarised, light settings) on 4 vCPUs (AMD EPYC), summing to 1.8 min.", "r²SCAN single point, 9 runs (spin-polarised): from 10 s (12 atoms, 320 k-points, light settings) to 20 s (24 atoms, 160 k-points, light settings) on 16 vCPUs (AMD EPYC), summing to 2.3 min.", "r²SCAN relaxation, 4 runs (12 atoms, spin-polarised): from 13 s to 57 s (both of those: 245 k-points, 5 steps) on 16 vCPUs (AMD EPYC), summing to 2.6 min.", "r²SCAN single point (12 atoms, 320 k-points, spin-polarised, light settings): 34 s on 16 vCPUs (AMD EPYC).", "r²SCAN single point with band energies (12 atoms, 600 k-points, bands at 112 k-points, spin-polarised): 20 s on 16 vCPUs (AMD EPYC).", "Together these used 1.7 vCPU-hours."]}}